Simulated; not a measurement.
{"formula": "PaCu4Al2", "space_group": "I4/mmm", "property": "optical response and colour of a metal", "method": {"name": "r²SCAN", "program": "dft", "known_error": "In our tests on 21 metals, its reflectance near 633 nm missed the measured one by 4 percentage points in the median, but by 19 to 28 in copper, TiN and AuAl₂, and in an earlier test by 38 in VN."}, "notes": ["The spectrum is that of independent particles, without local fields or spin–orbit coupling. The free electrons' damping isn't calculated, but taken as 0.1 eV. The transitions between bands are smeared by 0.1 eV, and their lifetimes, which would smooth peaks and dips, are left out.", "A reflectance is a flat surface's at normal incidence, and the colour is that of its mirror reflection in daylight. They and ε are means over polarisations. The film is free-standing and has that mean ε, and the sunlight is AM1.5G. The sphere is far smaller than the wavelength, and a value for a range is a mean over photon energy. The dip is the lowest clear local minimum from 390 to 750 nm, and its place is only rough.", "r²SCAN puts the filled d bands of Cu too high, so any transitions from them begin too low, in a true metal by some tenths of an eV. Correlation, which makes the electrons of a narrow f band heavier, is left out, so the real plasma energies are probably lower. r²SCAN misplaces the f levels of Pa, so the transitions from or to them are unreliable.", "The lowest plasmon is taken as the first energy at which ε₁ rises through zero with an ε₂ under 2, or under 5 if that zero is sharp. The strongest peak of energy loss can lie far higher. Over 8 eV ε₁ often grazes zero, so the plasmon can be many eV wide, and another zero could have counted. Its energy hasn't been tested against measurement.", "The remaining notes are on the crystal's structure and ground state.", "Few compounds of Pa have been made, so a missing competing phase is likelier than usual.", "DFT can miss strong correlation in the 5f bands of protactinium, so the real states at the Fermi level may be quite different."], "values": {"unscreened_plasma_energy_of_free_electrons_eV": 3.15, "least_unscreened_plasma_energy_over_polarisations_eV": 2.5, "polarisation_of_plasmon_and_onset": "across c", "lowest_plasmon_eV": 15.33, "interband_onset_eV": null, "reflectance_percent": {"450 nm": 49, "550 nm": 58, "633 nm": 58, "650 nm": 58}, "permittivity_at_633_nm": {"ε1": 0.55, "ε2": 29}, "dip_in_reflectance": {"wavelength_nm": 390, "reflectance_percent": 47}, "interband_ε2": {"0.5 eV": 48, "0.75 eV": 42, "1 eV": 44, "1.25 eV": 32, "1.5 eV": 29, "2 eV": 28, "3 eV": 15, "5 eV": 10}, "colour_CIELAB": {"L*": 81, "a*": -3, "b*": 7, "C*": 7}, "sunlight_absorbed_by_an_opaque_piece_percent": 42, "daylight_through_a_10_nm_film_percent": 18, "width_of_hyperbolic_range_eV": 0.0, "absorption_of_a_small_sphere_in_water_um2_per_um3": {"400 to 700 nm": 13, "700 to 1350 nm": 4.2}, "mean_interband_ε2_from_800_to_2500_nm": 38}, "structure": {"cell": {"a": 6.371, "c": 5.075}, "sites": [["Pa", "2a", 0, 0, 0], ["Cu", "8h", 0.3073, 0.3073, 0], ["Al", "4d", 0, 0.5, 0.25]], "relaxed_in": "r²SCAN", "starting_structure": "a calculated one from the Alexandria database"}, "ground_state": {"method": "r²SCAN", "program": "dft", "energy_above_hull_meV_per_atom": 22, "magnetic_order": "none"}, "notes_on_the_results": {"notes": ["The free electrons' plasma energy is 3.15 eV (3.4 across c and 2.5 along c). The plasmon is given for light polarised across c, where the crystal conducts best. That polarisation's ε₁ first rises through zero at 0.61 eV, but with an ε₂ of 48 that is too damped to count as a plasmon. The lowest zero that is sharp, or has little loss, is the plasmon at 15.33 eV.", "Up to 8 eV, the mean ε₂ of the transitions between bands has a local peak of 17 at 3.5 eV. For light polarised across c, the ε₂ of the transitions between bands is already over 1 at 0.3 eV, the lowest energy that is looked at, so no onset is given. A clear window, in which it stays under 1 just above the plasmon, is looked for only where the plasmon lies under 5 eV.", "At 633 nm, by axis, ε is 3.5 + 23i across c and −5.3 + 39i along c. Depending on the polarisation, it reflects 54% across c and 66% along c, a contrast of 12 points.", "The absorption of a small sphere of it in water has no strong, clear peak between 0.5 and 5 eV, but rises to 50 μm² per μm³ by 5 eV. The sphere's plasmon needs ε₁ near −3.5 and a small ε₂.", "From 2.56 eV to 3.59 eV, ε₁ is negative for one polarisation and positive for another, and that is the widest of several such stretches. But to count as hyperbolic it has to be larger in size than ε₂ in both, and no such range is 0.05 eV wide. Within that stretch it comes nearest at 2.92 eV, where ε is 4.8 + 15i across c and −4.4 + 13i along c.", "The remaining notes are on the crystal's structure and ground state.", "Spin–orbit coupling takes the ground state's density of states at the Fermi level from 0.51 to 0.63 per eV per atom."]}, "run_times": {"this_property": ["r²SCAN single point with independent-particle optics (7 atoms, 9×9×9 k-mesh, 93 bands, k·p interpolation between the k-points): 1.7 min on 4 vCPUs (Intel Xeon Platinum 8259CL)."]}}